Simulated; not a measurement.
{"material": "amorphous Zn₈₀In₂₀ oxide", "nominal_atomic_percent": {"In": 9.52, "O": 52.38, "Zn": 38.1}, "how_its_cells_were_made": "The learned potential PET-MAD-S 1.6 cooled 6 melts of about 104 atoms (starting temperature 2700 to 3200 K) at 60 to 200 K/ps, with its pressure corrected to DFT's, to 45% of their starting temperature, and then to 300 K in a few ps. VASP, in r²SCAN+rVV10 without spin, then relaxed each glass's atoms and volume at 0 K. Springs kept the hot anions from pairing. So fast a quench leaves more disorder than a real glass has, and the composition may really crystallise or unmix.", "cell": "Number 2 of 6. One cell's values scatter about the glass's.", "atoms_in_the_cell": {"In": 10, "O": 54, "Zn": 39}, "structure": {"method": "A learned potential's quench, last relaxed in r²SCAN+rVV10 by our DFT code.", "cubic_cell_side_angstrom": 10.793, "positions_angstrom": {"In": [[10.29, 9.06, 1.48], [1.76, 3.12, 6.12], [0.8, 7.79, 4.05], [1.44, 10.28, 6.81], [7.52, 5.5, 4.97], [1.13, 10.42, 10.08], [3.87, 9.3, 0.77], [4.21, 6.02, 2.49], [3.88, 8.63, 4.27], [4.16, 0.92, 5.64]], "O": [[5.24, 1.85, 9.01], [0.06, 2.9, 7.28], [1.46, 0.88, 8.5], [4.42, 1.47, 3.62], [4.1, 4.37, 3.91], [9.77, 3.51, 2.35], [10.36, 2.94, 10.33], [8.18, 6.29, 3.27], [2.5, 4.9, 1.6], [10.31, 0.29, 0.52], [8.07, 9.21, 4.49], [3.68, 10.55, 7.31], [8.38, 1.96, 8.06], [1.77, 5.25, 6.92], [0.96, 5.95, 9.93], [7.71, 0.73, 2.69], [3.07, 9.92, 2.64], [5.43, 7.56, 3.24], [9.43, 5.34, 8.19], [3.0, 0.28, 10.76], [1.57, 1.86, 2.47], [5.31, 10.03, 4.81], [1.9, 1.09, 5.4], [8.24, 8.62, 1.39], [9.34, 1.58, 4.91], [7.72, 10.72, 9.93], [6.25, 4.82, 6.44], [8.69, 5.57, 0.37], [6.07, 1.87, 6.0], [4.55, 8.74, 9.6], [10.74, 9.79, 3.37], [1.01, 4.13, 4.5], [10.03, 10.14, 6.93], [3.54, 7.27, 0.86], [4.21, 7.54, 6.4], [6.73, 7.23, 9.36], [2.71, 6.85, 3.94], [7.0, 10.02, 7.53], [5.31, 5.21, 0.72], [5.6, 10.54, 1.17], [4.36, 5.52, 8.65], [1.03, 8.59, 0.22], [9.14, 4.39, 5.62], [1.99, 9.2, 5.11], [9.35, 8.15, 9.19], [7.4, 2.66, 0.33], [6.97, 3.54, 3.62], [1.67, 8.85, 8.35], [0.11, 6.99, 2.22], [3.72, 2.89, 6.67], [2.7, 3.47, 9.45], [10.54, 7.23, 5.71], [4.51, 2.53, 1.17], [7.44, 7.31, 6.38]], "Zn": [[3.53, 0.86, 8.92], [7.51, 2.13, 4.87], [1.64, 6.6, 0.93], [9.82, 1.29, 6.8], [9.21, 8.54, 5.88], [9.56, 5.51, 2.2], [4.91, 6.7, 10.19], [8.81, 9.9, 8.48], [2.38, 5.35, 8.77], [6.32, 9.27, 9.18], [8.04, 2.63, 2.19], [8.24, 6.84, 8.09], [7.59, 10.44, 1.02], [10.63, 5.49, 6.49], [3.6, 8.65, 7.9], [2.17, 3.71, 3.06], [6.61, 9.11, 5.88], [8.18, 7.39, 10.69], [8.84, 3.69, 7.43], [0.43, 7.67, 9.21], [5.55, 6.41, 7.28], [5.76, 1.51, 0.08], [0.97, 2.68, 9.03], [1.59, 0.14, 3.68], [5.06, 3.69, 5.49], [10.11, 4.86, 10.0], [8.79, 1.72, 10.01], [7.32, 7.99, 3.08], [4.45, 3.55, 8.4], [2.87, 6.23, 5.76], [7.05, 4.57, 0.44], [9.09, 10.73, 3.89], [3.3, 1.13, 1.86], [3.59, 3.96, 0.3], [6.6, 1.16, 7.75], [5.22, 3.11, 2.86], [10.09, 3.31, 4.26], [0.09, 2.16, 1.28], [5.79, 0.15, 3.12]]}}, "density": {"method": "The volume that VASP's r²SCAN+rVV10 gave after the learned potential's quench.", "known_error": "It was 4% from the measured density (root mean square) in 45 oxide glasses and dense films.", "g_per_cm3": 6.02}, "thermal_conductivity": {"method": "Calculated by the harmonic theory of Allen and Feldman, in r²SCAN+rVV10 without spin, by our plane-wave PAW DFT code. That relaxed the cell's atoms again at its volume, to 0.003 eV/Å, and found its force constants by perturbation theory, at 500 eV and Γ. They were interpolated to 4×4×4 wavevectors, with the long-ranged forces of the Born charges. A mode's diffusivity sums its couplings to the others by the heat flux, and we gave that sum's delta function a Gaussian's standard deviation of 0.87 meV, which is four spacings of the lower half of the modes. The modes have Bose–Einstein statistics, and the structure is frozen at every temperature. Anharmonicity, the long free paths of sound waves, any electrons' heat and a film's interfaces are left out.", "known_error": "It usually reads low, and it failed its check on films. For about 55 bulk oxide glasses at room temperature, it gave a median 0.8 of the measured value, and 0.65 to 1.1 for eight in ten. About a quarter of those were measured as diffusivities, which we multiplied by our own heat capacities. For 19 oxide and nitride films the median was 0.8 too, but that range was 0.5 to 1.6, and it predicted the changes between one laboratory's films no better than assuming none. In–Zn and In–Ga–Zn oxides read 0.45 to 0.75, and no oxide of Hf or Zr could be checked. Other temperatures are nearly unchecked, and the cold values can be much lower still, as Si₃N₄'s was at 100 K.", "cautions": ["Some of these results are doubtful; see the notes after them."], "at_300_k_w_per_m_k": 0.839, "along_x_y_and_z_at_300_k_w_per_m_k": [0.829, 0.81, 0.877], "by_temperature_w_per_m_k": {"100 K": 0.52, "150 K": 0.652, "200 K": 0.74, "250 K": 0.799, "300 K": 0.839, "400 K": 0.886, "500 K": 0.912, "600 K": 0.926}, "notes_on_the_results": {"cautions": ["In this cell, some interpolated modes away from Γ are imaginary, and are left out.", "In this cell, halving or doubling the Gaussian changes the value at 100 K by 11%."]}}, "dielectric_response": {"method": "Perturbation theory in r²SCAN+rVV10 by our DFT code, on a shifted 2×2×2 mesh, with the ions' part from the harmonic modes at Γ. One soft mode can dominate that part in a cell.", "known_error": "These weren't themselves checked against measurements. In 356 oxide cells both constants were a median 2% above those of a method in VASP, whose static constant erred by about 25% against measured oxides. That one was 1.6 to 1.8 times too high for five of nine films with much La or Zr, and only 0.4 to 0.6 of the four highest measured constants, those of Nb₂O₅, SrTa₂O₆, LaLuO₃ and a bismuth borate.", "electronic_dielectric_constant": 4.51, "static_dielectric_constant": 16.6, "mean_born_charges_e": {"In": 3.12, "O": -2.11, "Zn": 2.12}}, "notes_on_the_results": {"remarks": ["1 of the 6 melts showed Bragg peaks at first, and ended amorphous only when cooled again, faster."]}, "run_times": ["r²SCAN+rVV10 relaxation, perturbation theory with a field and Allen–Feldman sums in our DFT code (103 atoms): 665 s on 16 vCPUs (AMD EPYC)."]}